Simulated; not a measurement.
{"property": "adsorption energy", "adsorbate": "Ta(NMe2)5", "adsorbate_name": "pentakis(dimethylamido)tantalum", "adsorbate_formula": "C10H30N5Ta", "surface": "bare Pd(111)", "series": ["Adsorption of compounds of Ta on bare Pd(111), changing the ligands", "Adsorption of Ta(NMe2)5 on the close-packed faces of bare metals, changing the metal"], "definition": "The energy of the slab with one adsorbate, less those of the relaxed clean slab and the free adsorbate, so that a negative one means binding. It has no zero-point, thermal or spin–orbit term.", "method": "Plane-wave PAW DFT, with a dipole correction and Gaussian smearing of 0.2 eV, extrapolated to none. r²SCAN+rVV10 relaxed the slabs at a cutoff of 570 eV with a shifted 2×2 mesh, and their energies are single points with a shifted 3×3 mesh. rev-vdW-DF2 and vdW-DF2 each relaxed the lowest structure and its references again, with no search of its own (so a looser form may be lower in it) and with the slab scaled to its own lattice, at 510 eV (570 for vdW-DF2). The free adsorbate is in a box, at Γ with 0.01 eV of smearing, relaxed from a conformer that the learned potential OrbMol chose. The DFT code's cutoffs are the middle of a smooth edge, and its single points have its search for lower electronic states. The slab's runs have no spin, though r²SCAN+rVV10 would lower the clean one's free energy at this smearing by 0.43 eV by making it magnetic, which is probably an artefact.", "slab": "The slab was cut from the bulk crystal, with 4 atomic layers. The lowest 2 are held at the bulk's places. Its cell has 64 Pd, and one adsorbate on one side, which is 0.95 per nm².", "search": "The learned potential PET-MAD with D3 and another learned potential proposed poses from 240 starts and 48 further moves. DFT took a few steps in 10 trials, and went on to relax 4. The search was for the whole molecule, and didn't look for its reactions, whose products may lie much lower. Starts were put in contact, so a barrier may lie between the gas and a structure here.", "known_errors": "Against 16 measured energies of NH₃ and small organic molecules on Cu, Ag, Au and Pt, r²SCAN+rVV10 failed our check. It missed them by 0.22 eV on average (31% of their mean), always binding too strongly, and changes between like cases by 0.22 eV (42%). The other methods' errors in the energies were 11% in rev-vdW-DF2, 34% in vdW-DF2 and 55% in RPBE (4 cases). None of those adsorbates had Ta. Against the RPA on its own structures, on Cu, Ru, Mo and TiN, r²SCAN+rVV10 bound molecules more strongly by 0.42 eV on average (44%, in 38 cases), and atoms and radicals by 0.45 eV (12%, in 17). rev-vdW-DF2 did so by 21% and 13%. In 70 random cases, two searches that were at least as thorough as this one differed by over 0.05 eV in five (by up to 1.2 eV, or about 50%), and in a sixth only one of them found a minimum with the molecule whole. So a lower structure is missed in a few per cent or more. In 25 cases, 1.3 to 2 times the area moved the energy by 0.02 eV on average (1%), and 0.19 at most. On ten metallic faces two more held layers moved CO's and O's energies by 0.06 eV on average (2%), and by 0.13 at most.", "doubts": ["Some of these results are doubtful; see the notes after them."], "adsorption_energy_eV": {"r²SCAN+rVV10": -2.01, "rev-vdW-DF2": -1.34, "vdW-DF2": -1.14}, "agreement": "The 3 functionals agree on the sign. They span 0.87 eV, or 43% of r²SCAN+rVV10's value.", "in_r²SCAN+rVV10": {"geometry": {"about": "A bond here is a distance within 0.4 Å of the sum of two covalent radii, or 0.3 Å with H.", "binding": "Its Ta is bonded to 1 Pd of the surface; 2 of its N are each bonded to 1 Pd of the surface.", "bonds_to_the_surface": {"adsorbate Ta (which had bonds to 5 N) to surface Pd": {"ang": [2.79], "bond_index_ICOBI": [0.42]}, "adsorbate N (which had bonds to 2 C and 1 Ta) to surface Pd": {"ang": [2.08, 2.21], "bond_index_ICOBI": [0.45, 0.3]}}, "height_of_its_lowest_N_over_the_outermost_Pd_ang": 2.26, "its_most_changed_bonds_free_and_adsorbed_ang": {"Ta–N": [[2.027, 2.407], [2.042, 2.241], [1.985, 2.047], [2.026, 2.04]], "C–N": [[1.444, 1.468], [1.448, 1.465], [1.453, 1.469], [1.445, 1.46]], "C–H": [[1.101, 1.12], [1.1, 1.114], [1.088, 1.1], [1.101, 1.113]]}, "largest_move_in_the_slab_but_for_H_ang": {"Pd": 0.34}, "shortest_distance_to_its_periodic_images_ang": 3.23}, "parts_of_the_energy_eV": {"straining_the_slab": 0.34, "straining_the_adsorbate": 3.38, "between_its_periodic_images_without_the_slab": -0.1, "joining_the_two_in_those_shapes": -5.63}, "rVV10's_term_within_the_whole_eV": -1.56, "bader_charges_e": {"net_on_the_adsorbate's_atoms": 0.3, "at_its_closest_bonds_before_and_after": {"adsorbate Ta (which had bonds to 5 N)": [2.64, 2.52], "adsorbate N (which had bonds to 2 C and 1 Ta)": [-1.22, -1.06], "surface Pd": [-0.03, -0.23]}}, "dipole_of_the_free_adsorbate_debye": 0.68, "work_function_clean_and_covered_eV": [5.33, 3.53], "d_band_centre_of_the_clean_site_from_the_fermi_level_eV": {"Pd": -1.82}, "other_relaxed_structures": [{"binding": "Its Ta is bonded to 2 Pd of the surface; 3 of its N are each bonded to 1 Pd of the surface.", "closest_bonds": ["adsorbate Ta (which had bonds to 5 N) to surface Pd, 2.71 Å", "adsorbate Ta (which had bonds to 5 N) to surface Pd, 2.81 Å"], "energy_from_the_same_zero_eV": -1.95}, {"binding": "Its H is near enough to the surface's Pd for a long or partial bond.", "closest_bonds": ["adsorbate H (which had bonds to 1 C) to surface Pd, 2.02 Å"], "energy_from_the_same_zero_eV": -1.87}, {"binding": "2 of its N are each bonded to 1 Pd of the surface.", "closest_bonds": ["adsorbate N (which had bonds to 2 C and 1 Ta) to surface Pd, 2.13 Å", "adsorbate N (which had bonds to 2 C and 1 Ta) to surface Pd, 2.14 Å"], "energy_from_the_same_zero_eV": -1.86}], "structure": {"about": "In Å, from the slab's nearest atom, with z along the outward normal.", "cell_ang": [[11.004, 0.0, 0.0], [-5.502, 9.529, 0.0], [0.0, 0.0, 31.0]], "adsorbate": ["Ta 3.82 1.32 2.82", "C 1.33 2.53 4.30", "N 2.34 2.65 3.28", "C 2.38 4.04 2.87", "H 0.33 2.78 3.91", "H 1.28 1.53 4.72", "H 1.54 3.22 5.13", "H 3.27 4.26 2.26", "H 2.38 4.71 3.74", "H 1.48 4.30 2.27", "C 2.28 -1.59 2.91", "N 2.18 -0.18 2.51", "C 0.76 0.16 2.57", "H 1.55 -1.82 3.69", "H 3.27 -1.85 3.26", "H 2.03 -2.26 2.05", "H 0.58 1.18 2.25", "H 0.37 0.03 3.59", "H 0.17 -0.57 1.96", "C 6.17 3.51 2.89", "N 5.07 2.80 3.49", "C 4.77 3.48 4.75", "H 6.48 3.05 1.94", "H 7.05 3.55 3.55", "H 5.89 4.55 2.65", "H 5.65 3.46 5.41", "H 3.93 3.02 5.27", "H 4.54 4.54 4.57", "C 2.97 -0.21 5.47", "N 3.98 0.47 4.68", "C 5.17 0.57 5.51", "H 2.02 -0.28 4.96", "H 2.81 0.33 6.42", "H 3.29 -1.23 5.74", "H 5.58 -0.43 5.72", "H 5.94 1.17 5.03", "H 4.93 1.01 6.48", "C 7.08 0.37 2.75", "N 5.74 -0.06 2.35", "C 5.65 -1.47 2.74", "H 7.26 1.42 2.56", "H 7.24 0.16 3.82", "H 7.86 -0.22 2.21", "H 6.56 -2.02 2.43", "H 5.55 -1.56 3.83", "H 4.81 -1.97 2.25"], "nearest_atoms_of_the_slab": ["Pd 0.00 0.00 0.00", "Pd 5.54 0.02 0.28", "Pd 6.92 2.40 0.00", "Pd 1.40 -2.41 0.02", "Pd 2.78 0.03 0.40", "Pd 8.28 0.00 0.03", "Pd 2.79 4.76 0.04", "Pd 4.15 -2.40 0.04", "Pd 6.91 -2.40 0.04", "Pd 1.40 2.40 0.06", "Pd 5.52 4.77 0.03", "Pd 0.03 4.76 0.05", "Pd 4.16 2.39 0.28", "Pd -1.35 -2.39 0.04", "Pd 8.29 4.76 0.04", "Pd -1.35 2.39 0.04"]}}, "as_the_other_functionals_relaxed_it": {"rev-vdW-DF2": {"lattice_longer_by_percent": 0.6, "binding": "Its Ta is bonded to 2 Pd of the surface; 2 of its N are each bonded to 1 Pd of the surface.", "bond_from_its_Ta_to_Pd_ang": 2.85}, "vdW-DF2": {"lattice_longer_by_percent": 5.1, "binding": "Its H is near enough to the surface's Pd for a long or partial bond.", "distance_from_its_H_to_Pd_ang": 2.24}}, "orbital_levels_from_the_vacuum_eV": {"about": "An empty level within 1.2 eV of the vacuum is left out.", "r²SCAN+rVV10": {"free_adsorbate": {"highest_filled": -4.47}}}, "notes_on_the_results": {"doubts": ["It counts as whole, but has 1 Ta–N bond stretched by over 18%, and so has gone part of the way to a reaction."]}, "runs_below": "They are those on the slab with its adsorbate, and any that ran out of memory. The references' had like inputs, and are left out with their warnings. The first steps were stopped after six on purpose, which the DFT code can call a failure.", "run_times": ["run in the DFT code that needed more memory: 96 s on 8 vCPUs (AMD EPYC).", "relaxations with a learned potential, and not DFT (110 atoms): 33 s on one shared H100.", "search for poses with the learned potential PET-MAD-S 1.6.0 and D3 (110 atoms): 2,587 s on 16 vCPUs (AMD EPYC).", "r²SCAN+rVV10 first steps from several poses in the DFT code, 3 runs (110 atoms): 608 to 1,567 s each on 8 vCPUs (AMD EPYC).", "r²SCAN+rVV10 relaxation, 4 runs (110 atoms): 316 to 996 s each on 8 vCPUs (AMD EPYC, Intel Xeon).", "r²SCAN+rVV10 single point, 4 runs (110 atoms): 256 to 886 s each on 16 vCPUs (AMD EPYC, Intel Xeon).", "rev-vdW-DF2 relaxation (110 atoms): 1,596 s on 8 vCPUs (Intel Xeon).", "rev-vdW-DF2 single point (110 atoms): 141 s on 16 vCPUs (AMD EPYC).", "vdW-DF2 relaxation (110 atoms): 1,771 s on 8 vCPUs (Intel Xeon).", "vdW-DF2 single point (110 atoms): 113 s on 16 vCPUs (AMD EPYC)."]}